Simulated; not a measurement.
{"material": "Si₀.₂₈₁₂₅Ge₀.₇₁₈₇₅/Si₀.₉₆₈₇₅Ge₀.₀₃₁₂₅ on Si₀.₇₅Ge₀.₂₅(001)", "family": "junctions of silicon, germanium and tin", "design": {"substrate": "Si0.75Ge0.25", "face": "001", "first": "Si0.28125Ge0.71875", "second": "Si0.96875Ge0.03125"}, "junction": "Si₀.₂₈₁₂₅Ge₀.₇₁₈₇₅/Si₀.₉₆₈₇₅Ge₀.₀₃₁₂₅ on Si₀.₇₅Ge₀.₂₅(001)", "substrate": "Si0.75Ge0.25", "face": "001", "method": "VASP. Each layer is strained to the substrate's lattice and relaxed in r²SCAN+rVV10. Its band edges are HSE06's, plus the shift that spin–orbit coupling gives the valence edge in r²SCAN. A superlattice of the two, relaxed in r²SCAN, lines them up. An alloy's conduction edge is the centre of its lowest unfolded valley. Its valence edge comes from the centre of its cell's three top levels, split again by the standard three-band formula, with its parents' calculated splitting under this strain and the cell's own strength of spin–orbit coupling.", "check_against_measurements": {"summary": "Against 19 measured junctions on (001), the barrier for holes missed by 0.10 eV on average, which passed narrowly. Most were measured by only one laboratory each, 17 have pure silicon as one side, and only three differ in tin, by up to 10%. The four barriers for electrons all join silicon to alloys with at most 35% germanium, so those in germanium-rich or tin alloys are unchecked, as are junctions of germanium with its tin alloys, the (110) face and the gaps.", "properties": {"barrier for holes": {"bar": "met", "least_change_taken_as_resolved": "0.2 eV"}, "barrier for electrons": {"bar": "missed, with only four measured junctions against the six needed, though those were 0.05 eV off on average", "least_change_taken_as_resolved": "0.2 eV"}}}, "limits": "The atoms are at rest and the interfaces abrupt. Each layer is taken as coherent and uniform, whether or not it could be grown so. This method's gaps are mostly too small, by up to about 0.3 eV in cubic III–V compounds, 0.5 in cubic II–VI ones and 0.9 in ZnO, so it can close a narrow gap that is really open. Against the centre of the top levels in cells of 256 atoms, in r²SCAN without spin–orbit coupling, an alloy's valence edge was mostly within 0.04 eV, but up to 0.12 too low in alloys of very unlike anions, whose highest, partly localised level lay up to 0.18 above it. The small cell also mixes the valleys, so the conduction edge can lie 0.3 eV above the cell's lowest level, and is then uncertain by about 0.1.", "definition": "A barrier is the step in energy that a carrier meets in passing from the first layer into the second, as the mean of the superlattice's two interfaces. For electrons it is the second layer's conduction edge less the first's, and for holes the first layer's valence edge less the second's.", "barriers_eV": {"HSE06": {"electrons": -0.396, "holes": 0.545}, "HSE06 with spin–orbit coupling": {"electrons": -0.396, "holes": 0.616}}, "alignment_as_calculated": "of type II, with electrons in the second layer and holes in the first, whose edges lie 0.35 eV apart", "first_layer": {"material": "Si0.28125Ge0.71875", "cell": "one special quasirandom structure of 32 atoms", "unstrained_a_by_Vegards_law_A": 5.589, "mean_strain_in_plane_percent": -1.84, "strain_along_growth_axis_percent": 1.12, "mean_tensile_stress_in_plane_GPa": -2.9, "mean_bond_lengths_A": {"Ge–Ge": 2.422, "Si–Ge": 2.382, "Si–Si": 2.349}, "band_gap_eV": {"HSE06": 0.827, "HSE06 with spin–orbit coupling": 0.75}, "HSE06_valleys_above_conduction_edge_eV": {"Δ": [0.0, 0.0, 0.25], "X": [0.15, 0.12, 0.35], "L": [0.32, 0.33, 0.29, 0.31], "Γ": [1.13]}, "splitting_of_top_two_valence_bands_from_its_parents_under_this_strain_eV": 0.105, "small_cells_own_highest_level_above_the_valence_edge_eV": -0.004, "structure_before_relaxing": {"cell_A": [[7.758, 0.0, 0.0], [0.0, 7.758, 0.0], [0.0, 0.0, 11.375]], "symbols": ["Si", "Si", "Si", "Ge", "Ge", "Si", "Ge", "Ge", "Ge", "Ge", "Ge", "Si", "Ge", "Ge", "Ge", "Si", "Ge", "Si", "Ge", "Ge", "Ge", "Ge", "Ge", "Ge", "Si", "Ge", "Ge", "Ge", "Ge", "Ge", "Ge", "Si"], "positions_A": [[0.0, 0.0, 0.711], [1.94, 0.0, 2.133], [1.94, 1.94, 3.555], [0.0, 1.94, 4.977], [0.0, 0.0, 6.399], [1.94, 0.0, 7.82], [1.94, 1.94, 9.242], [0.0, 1.94, 10.664], [0.0, 3.879, 0.711], [1.94, 3.879, 2.133], [1.94, 5.819, 3.555], [0.0, 5.819, 4.977], [0.0, 3.879, 6.399], [1.94, 3.879, 7.82], [1.94, 5.819, 9.242], [0.0, 5.819, 10.664], [3.879, 0.0, 0.711], [5.819, 0.0, 2.133], [5.819, 1.94, 3.555], [3.879, 1.94, 4.977], [3.879, 0.0, 6.399], [5.819, 0.0, 7.82], [5.819, 1.94, 9.242], [3.879, 1.94, 10.664], [3.879, 3.879, 0.711], [5.819, 3.879, 2.133], [5.819, 5.819, 3.555], [3.879, 5.819, 4.977], [3.879, 3.879, 6.399], [5.819, 3.879, 7.82], [5.819, 5.819, 9.242], [3.879, 5.819, 10.664]]}, "structure_after_relaxing": {"cell_A": [[7.758, 0.0, 0.0], [0.0, 7.758, 0.0], [0.0, 0.0, 11.303]], "symbols": ["Si", "Si", "Si", "Ge", "Ge", "Si", "Ge", "Ge", "Ge", "Ge", "Ge", "Si", "Ge", "Ge", "Ge", "Si", "Ge", "Si", "Ge", "Ge", "Ge", "Ge", "Ge", "Ge", "Si", "Ge", "Ge", "Ge", "Ge", "Ge", "Ge", "Si"], "positions_A": [[0.005, -0.024, 0.734], [1.913, 0.012, 2.115], [1.938, 1.915, 3.488], [0.029, 1.932, 4.91], [0.03, -0.027, 6.358], [1.939, -0.012, 7.782], [1.935, 1.909, 9.172], [0.004, 1.901, 10.624], [0.009, 3.902, 0.683], [1.961, 3.865, 2.115], [1.913, 5.845, 3.523], [0.005, 5.827, 4.934], [0.004, 3.905, 6.322], [1.931, 3.891, 7.782], [1.94, 5.851, 9.223], [0.009, 5.854, 10.627], [3.876, -0.028, 0.741], [5.846, -0.012, 2.093], [5.819, 1.91, 3.491], [3.849, 1.923, 4.91], [3.848, 0.0, 6.381], [5.818, -0.008, 7.776], [5.823, 1.936, 9.195], [3.874, 1.954, 10.624], [3.869, 3.906, 0.691], [5.797, 3.892, 2.091], [5.847, 5.85, 3.528], [3.876, 5.834, 4.934], [3.876, 3.878, 6.347], [5.828, 3.888, 7.777], [5.819, 5.824, 9.246], [3.87, 5.808, 10.627]]}}, "second_layer": {"material": "Si0.96875Ge0.03125", "cell": "one special quasirandom structure of 32 atoms", "unstrained_a_by_Vegards_law_A": 5.439, "mean_strain_in_plane_percent": 0.86, "strain_along_growth_axis_percent": -0.73, "mean_tensile_stress_in_plane_GPa": 1.6, "mean_bond_lengths_A": {"Si–Ge": 2.394, "Si–Si": 2.361}, "band_gap_eV": {"HSE06": 0.975, "HSE06 with spin–orbit coupling": 0.97}, "HSE06_valleys_above_conduction_edge_eV": {"Δ": [0.15, 0.15, 0.0], "X": [0.27, 0.27, 0.14], "L": [1.08, 1.08, 1.08, 1.08], "Γ": [2.21]}, "splitting_of_top_two_valence_bands_from_its_parents_under_this_strain_eV": 0.095, "small_cells_own_highest_level_above_the_valence_edge_eV": 0.004, "structure_before_relaxing": {"cell_A": [[7.758, 0.0, 0.0], [0.0, 7.758, 0.0], [0.0, 0.0, 10.79]], "symbols": ["Si", "Si", "Si", "Si", "Si", "Si", "Si", "Si", "Si", "Si", "Si", "Si", "Si", "Si", "Si", "Si", "Si", "Si", "Si", "Si", "Si", "Si", "Si", "Si", "Si", "Si", "Si", "Si", "Si", "Ge", "Si", "Si"], "positions_A": [[0.0, 0.0, 0.674], [1.94, 0.0, 2.023], [1.94, 1.94, 3.372], [0.0, 1.94, 4.721], [0.0, 0.0, 6.07], [1.94, 0.0, 7.418], [1.94, 1.94, 8.767], [0.0, 1.94, 10.116], [0.0, 3.879, 0.674], [1.94, 3.879, 2.023], [1.94, 5.819, 3.372], [0.0, 5.819, 4.721], [0.0, 3.879, 6.07], [1.94, 3.879, 7.418], [1.94, 5.819, 8.767], [0.0, 5.819, 10.116], [3.879, 0.0, 0.674], [5.819, 0.0, 2.023], [5.819, 1.94, 3.372], [3.879, 1.94, 4.721], [3.879, 0.0, 6.07], [5.819, 0.0, 7.418], [5.819, 1.94, 8.767], [3.879, 1.94, 10.116], [3.879, 3.879, 0.674], [5.819, 3.879, 2.023], [5.819, 5.819, 3.372], [3.879, 5.819, 4.721], [3.879, 3.879, 6.07], [5.819, 3.879, 7.418], [5.819, 5.819, 8.767], [3.879, 5.819, 10.116]]}, "structure_after_relaxing": {"cell_A": [[7.758, 0.0, 0.0], [0.0, 7.758, 0.0], [0.0, 0.0, 10.799]], "symbols": ["Si", "Si", "Si", "Si", "Si", "Si", "Si", "Si", "Si", "Si", "Si", "Si", "Si", "Si", "Si", "Si", "Si", "Si", "Si", "Si", "Si", "Si", "Si", "Si", "Si", "Si", "Si", "Si", "Si", "Ge", "Si", "Si"], "positions_A": [[0.003, 0.0, 0.68], [1.94, 0.0, 2.025], [1.94, 1.936, 3.369], [0.004, 1.936, 4.72], [0.001, -0.0, 6.075], [1.94, 0.0, 7.424], [1.94, 1.939, 8.773], [0.003, 1.936, 10.129], [-0.0, 3.879, 0.674], [1.94, 3.879, 2.024], [1.94, 5.822, 3.369], [0.004, 5.822, 4.72], [0.024, 3.879, 6.055], [1.94, 3.879, 7.423], [1.94, 5.819, 8.773], [0.003, 5.823, 10.129], [3.876, 0.0, 0.68], [5.819, 0.0, 2.026], [5.819, 1.94, 3.375], [3.875, 1.936, 4.72], [3.879, -0.0, 6.075], [5.819, -0.0, 7.425], [5.819, 1.916, 8.794], [3.876, 1.936, 10.129], [3.879, 3.879, 0.674], [5.819, 3.879, 2.025], [5.819, 5.818, 3.375], [3.875, 5.822, 4.72], [3.855, 3.879, 6.055], [5.819, 3.879, 7.424], [5.819, 5.843, 8.794], [3.876, 5.823, 10.129]]}}, "superlattice_before_relaxing": {"cell_A": [[7.758, 0.0, 0.0], [0.0, 7.758, 0.0], [0.0, 0.0, 33.152]], "symbols": ["Si", "Si", "Si", "Ge", "Ge", "Si", "Ge", "Ge", "Ge", "Ge", "Ge", "Si", "Ge", "Ge", "Ge", "Si", "Ge", "Si", "Ge", "Ge", "Ge", "Ge", "Ge", "Ge", "Si", "Ge", "Ge", "Ge", "Ge", "Ge", "Ge", "Si", "Si", "Si", "Si", "Ge", "Ge", "Ge", "Ge", "Si", "Ge", "Si", "Ge", "Ge", "Si", "Ge", "Ge", "Ge", "Si", "Si", "Si", "Si", "Si", "Si", "Si", "Si", "Si", "Si", "Si", "Si", "Si", "Si", "Si", "Si", "Si", "Si", "Si", "Si", "Si", "Si", "Si", "Si", "Si", "Si", "Si", "Si", "Si", "Ge", "Si", "Si", "Si", "Si", "Si", "Si", "Si", "Si", "Si", "Si", "Si", "Si", "Si", "Si", "Si", "Si", "Si", "Si"], "positions_A": [[0.005, 7.735, 0.734], [1.913, 0.012, 2.115], [1.938, 1.915, 3.488], [0.029, 1.932, 4.91], [0.03, 7.732, 6.358], [1.939, 7.746, 7.782], [1.935, 1.909, 9.172], [0.004, 1.901, 10.624], [0.009, 3.902, 0.683], [1.961, 3.865, 2.115], [1.913, 5.845, 3.523], [0.005, 5.827, 4.934], [0.004, 3.905, 6.322], [1.931, 3.891, 7.782], [1.94, 5.851, 9.223], [0.009, 5.854, 10.627], [3.876, 7.731, 0.741], [5.846, 7.746, 2.093], [5.819, 1.91, 3.491], [3.849, 1.923, 4.91], [3.848, 0.0, 6.381], [5.818, 7.75, 7.776], [5.823, 1.936, 9.195], [3.874, 1.954, 10.624], [3.869, 3.906, 0.691], [5.797, 3.892, 2.091], [5.847, 5.85, 3.528], [3.876, 5.834, 4.934], [3.876, 3.878, 6.347], [5.828, 3.888, 7.777], [5.819, 5.824, 9.246], [3.87, 5.808, 10.627], [0.005, 7.735, 12.037], [1.913, 0.012, 13.418], [1.938, 1.915, 14.791], [0.029, 1.932, 16.213], [0.009, 3.902, 11.986], [1.961, 3.865, 13.418], [1.913, 5.845, 14.826], [0.005, 5.827, 16.237], [3.876, 7.731, 12.044], [5.846, 7.746, 13.396], [5.819, 1.91, 14.794], [3.849, 1.923, 16.213], [3.869, 3.906, 11.994], [5.797, 3.892, 13.393], [5.847, 5.85, 14.83], [3.876, 5.834, 16.237], [0.003, 0.0, 17.634], [1.94, 0.0, 18.979], [1.94, 1.936, 20.324], [0.004, 1.936, 21.674], [0.001, 0.0, 23.029], [1.94, 0.0, 24.378], [1.94, 1.939, 25.727], [0.003, 1.936, 27.083], [7.758, 3.879, 17.629], [1.94, 3.879, 18.978], [1.94, 5.822, 20.323], [0.004, 5.822, 21.674], [0.024, 3.879, 23.009], [1.94, 3.879, 24.378], [1.94, 5.819, 25.727], [0.003, 5.823, 27.083], [3.876, 0.0, 17.634], [5.819, 0.0, 18.98], [5.819, 1.94, 20.329], [3.875, 1.936, 21.674], [3.879, 0.0, 23.029], [5.819, 7.758, 24.379], [5.819, 1.916, 25.748], [3.876, 1.936, 27.083], [3.879, 3.879, 17.629], [5.819, 3.879, 18.979], [5.819, 5.818, 20.329], [3.875, 5.822, 21.674], [3.855, 3.879, 23.009], [5.819, 3.879, 24.378], [5.819, 5.843, 25.748], [3.876, 5.823, 27.083], [0.003, 0.0, 28.433], [1.94, 0.0, 29.778], [1.94, 1.936, 31.122], [0.004, 1.936, 32.473], [7.758, 3.879, 28.427], [1.94, 3.879, 29.777], [1.94, 5.822, 31.122], [0.004, 5.822, 32.473], [3.876, 0.0, 28.433], [5.819, 0.0, 29.779], [5.819, 1.94, 31.128], [3.875, 1.936, 32.473], [3.879, 3.879, 28.427], [5.819, 3.879, 29.778], [5.819, 5.818, 31.128], [3.875, 5.822, 32.473]]}, "superlattice_after_relaxing": {"cell_A": [[7.758, 0.0, 0.0], [0.0, 7.758, 0.0], [0.0, 0.0, 33.152]], "symbols": ["Si", "Si", "Si", "Ge", "Ge", "Si", "Ge", "Ge", "Ge", "Ge", "Ge", "Si", "Ge", "Ge", "Ge", "Si", "Ge", "Si", "Ge", "Ge", "Ge", "Ge", "Ge", "Ge", "Si", "Ge", "Ge", "Ge", "Ge", "Ge", "Ge", "Si", "Si", "Si", "Si", "Ge", "Ge", "Ge", "Ge", "Si", "Ge", "Si", "Ge", "Ge", "Si", "Ge", "Ge", "Ge", "Si", "Si", "Si", "Si", "Si", "Si", "Si", "Si", "Si", "Si", "Si", "Si", "Si", "Si", "Si", "Si", "Si", "Si", "Si", "Si", "Si", "Si", "Si", "Si", "Si", "Si", "Si", "Si", "Si", "Ge", "Si", "Si", "Si", "Si", "Si", "Si", "Si", "Si", "Si", "Si", "Si", "Si", "Si", "Si", "Si", "Si", "Si", "Si"], "positions_A": [[0.005, 7.763, 0.706], [1.91, 0.021, 2.093], [1.938, 1.913, 3.478], [0.031, 1.93, 4.905], [0.031, 7.729, 6.354], [1.939, 7.744, 7.782], [1.935, 1.907, 9.175], [0.006, 1.898, 10.633], [0.003, 3.876, 0.664], [1.962, 3.857, 2.094], [1.912, 5.846, 3.499], [0.006, 5.828, 4.92], [0.005, 3.908, 6.317], [1.931, 3.892, 7.783], [1.94, 5.851, 9.228], [0.01, 5.855, 10.636], [3.875, 7.756, 0.718], [5.849, 7.755, 2.072], [5.82, 1.906, 3.485], [3.848, 1.922, 4.904], [3.847, -0.003, 6.376], [5.819, 7.748, 7.777], [5.823, 1.935, 9.199], [3.873, 1.952, 10.632], [3.876, 3.882, 0.674], [5.796, 3.884, 2.081], [5.848, 5.853, 3.507], [3.876, 5.833, 4.919], [3.875, 3.88, 6.342], [5.828, 3.889, 7.777], [5.819, 5.823, 9.253], [3.869, 5.808, 10.636], [0.005, 7.733, 12.051], [1.912, 0.011, 13.436], [1.939, 1.914, 14.808], [0.025, 1.938, 16.231], [0.011, 3.902, 11.996], [1.962, 3.866, 13.434], [1.912, 5.845, 14.852], [-0.001, 5.82, 16.268], [3.875, 7.73, 12.057], [5.847, 7.744, 13.412], [5.819, 1.915, 14.801], [3.853, 1.926, 16.232], [3.867, 3.906, 12.002], [5.795, 3.894, 13.399], [5.847, 5.844, 14.846], [3.881, 5.831, 16.269], [0.002, -0.016, 17.621], [1.933, -0.002, 18.974], [1.936, 1.937, 20.317], [0.004, 1.937, 21.672], [0.0, -0.0, 23.027], [1.94, 0.0, 24.376], [1.94, 1.94, 25.727], [0.004, 1.936, 27.085], [7.762, 3.895, 17.617], [1.937, 3.881, 18.971], [1.939, 5.822, 20.32], [0.002, 5.822, 21.67], [0.024, 3.88, 23.007], [1.94, 3.88, 24.376], [1.94, 5.819, 25.727], [0.004, 5.823, 27.084], [3.877, 0.007, 17.652], [5.825, 0.004, 18.975], [5.823, 1.942, 20.325], [3.875, 1.937, 21.666], [3.879, 0.001, 23.025], [5.818, 7.759, 24.378], [5.819, 1.916, 25.749], [3.876, 1.938, 27.085], [3.876, 3.872, 17.629], [5.821, 3.875, 18.964], [5.819, 5.816, 20.319], [3.877, 5.822, 21.668], [3.855, 3.879, 23.005], [5.818, 3.879, 24.377], [5.819, 5.843, 25.748], [3.875, 5.821, 27.084], [0.005, -0.0, 28.437], [1.943, 0.002, 29.782], [1.942, 1.936, 31.132], [-0.001, 1.91, 32.466], [7.758, 3.88, 28.431], [1.938, 3.879, 29.783], [1.94, 5.824, 31.127], [0.005, 5.851, 32.474], [3.874, -0.0, 28.432], [5.815, 0.0, 29.777], [5.816, 1.935, 31.129], [3.88, 1.954, 32.478], [3.88, 3.881, 28.434], [5.821, 3.88, 29.785], [5.818, 5.825, 31.133], [3.874, 5.804, 32.477]]}, "run_times": ["r²SCAN+rVV10 relaxation of a strained layer in VASP, 2 runs (32 atoms): 462 to 1,072 s each on 16 vCPUs (AMD EPYC).", "r²SCAN and HSE06 levels of a strained layer in VASP, 2 runs (32 atoms): 408 to 2,833 s each on 16 vCPUs (AMD EPYC).", "r²SCAN levels of a strained layer, without and with spin–orbit coupling, in VASP, 2 runs (32 atoms): 216 to 600 s each on 16 vCPUs (AMD EPYC, Intel Xeon).", "r²SCAN relaxation of the superlattice in VASP (96 atoms): 401 s on 60 vCPUs (AMD EPYC)."]}